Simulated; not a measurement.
{"formula": "C10H12Br10S8", "space_group": "P-1", "property": "band gap", "method": {"name": "HSE06, without phonons or spin–orbit coupling, but for the values that name the coupling", "program": "dft"}, "notes": ["HSE06's band edges were sought on its k-mesh, at points where the ground state's bands lie at or near their edges, and where its own levels pointed to a narrower gap. So a place that symmetry doesn't fix is usually taken from those bands, and is only rough.", "Coordinates of k are in the reciprocal axes of the conventional cell."], "structure": {"cell": {"a": 6.44, "b": 7.022, "c": 17.206, "alpha": 82.95, "beta": 80.71, "gamma": 69.42}, "sites": [["C", "2i", 0.0996, 0.2459, 0.4609], ["C", "2i", 0.262, 0.9015, 0.7267], ["C", "2i", 0.2744, 0.3725, 0.0782], ["C", "2i", 0.3237, 0.2768, 0.3132], ["C", "2i", 0.356, 0.2951, 0.2314], ["H", "2i", 0.065, 0.704, 0.5043], ["H", "2i", 0.1533, 0.0825, 0.4539], ["H", "2i", 0.1427, 0.4416, 0.0406], ["H", "2i", 0.2178, 0.2823, 0.4902], ["H", "2i", 0.4014, 0.445, 0.0625], ["H", "2i", 0.3437, 0.2087, 0.0719], ["S", "2i", 0.0638, 0.3871, 0.3661], ["S", "2i", 0.1385, 0.4252, 0.1771], ["S", "2i", 0.372, 0.8117, 0.8115], ["S", "2i", 0.4384, 0.8486, 0.643], ["Br", "2i", 0.0347, 0.9368, 0.2746], ["Br", "2i", 0.152, 0.9202, 0.0379], ["Br", "2i", 0.4166, 0.2697, 0.8833], ["Br", "2i", 0.4531, 0.3129, 0.731], ["Br", "2i", 0.4952, 0.6459, 0.4186]], "relaxed_in": "r²SCAN+rVV10", "starting_structure": "a measured one from the Crystallography Open Database"}, "values": {"band_gap_eV": 2.04, "gap_type": "indirect", "valence_top_at": "zone-boundary point k = (0, 0.5, 0.5)", "conduction_bottom_at": "near k = (0.24, 0, 0.24)", "least_direct_gap_eV": 2.11, "least_direct_gap_at": "zone-boundary point k = (0, 0.5, 0)", "band_gap_with_spin_orbit_eV": 2.05}, "ground_state": {"method": "r²SCAN+rVV10", "program": "dft", "energy_above_hull_meV_per_atom": 146, "band_gap_eV": 1.33, "magnetic_order": "none"}, "notes_on_the_results": {"notes": ["The gap with spin–orbit coupling is HSE06's, plus the 0.01 eV that the coupling adds to the gap in r²SCAN on this structure."]}, "run_times": {"this_property": ["HSE06 single point with band energies (40 atoms, 12 k-points, bands at 6 k-points): 4.7 min on 32 vCPUs (AMD EPYC).", "r²SCAN single point, 2 runs (40 atoms): 9 s (16 k-points) and 23 s (60 k-points) on 16 vCPUs (AMD EPYC).", "r²SCAN single point with band energies, 2 runs (40 atoms, 16 k-points): 18 s (bands at 69 k-points) and 19 s (bands at 75 k-points) on 16 vCPUs (AMD EPYC).", "r²SCAN+SOC single point with band energies (40 atoms, 16 k-points, with a search for the band edges): 30 min on 16 vCPUs (AMD EPYC).", "Together these used 11 vCPU-hours.", "Of these, the runs added for a study of the band edges with spin–orbit coupling used 8.4 vCPU-hours."]}}